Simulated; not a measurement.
{"formula": "IrBrF2", "space_group": "C2/m", "property": "band gap", "method": {"name": "HSE06, without phonons or spin–orbit coupling, but for the values that name the coupling", "program": "dft", "known_error": "We have no test on such crystals, and in our tests on nine compounds of Pd, Pt or Ir without moments, none an oxide, fluoride or chloride, HSE06 missed the measured gap by 0.3 eV on average, either way."}, "notes": ["If this gap lies between the filled and the empty d levels of Ir, excitations within that shell can absorb light far below it.", "HSE06's band edges were sought on its k-mesh, at points where the ground state's bands lie at or near their edges, and where its own levels pointed to a narrower gap. So a place that symmetry doesn't fix is usually taken from those bands, and is only rough.", "The change that spin–orbit coupling makes to the gap is from HSE06 made self-consistent with it.", "Coordinates of k are in the reciprocal axes of the conventional cell."], "values": {"band_gap_eV": 2.71, "gap_type": "indirect", "valence_top_at": "zone-boundary point k = (0, 1, 0)", "conduction_bottom_at": "near k = (0.3, 1, 0.28)", "least_direct_gap_eV": 2.78, "least_direct_gap_at": "near k = (0.3, 1, 0.28)", "band_gap_with_spin_orbit_eV": 2.7, "least_direct_gap_with_spin_orbit_eV": 2.76}, "structure": {"cell": {"a": 5.404, "b": 10.463, "c": 4.961, "beta": 99.02}, "sites": [["Ir", "4g", 0, 0.1712, 0], ["Br", "4i", 0.2249, 0, 0.2615], ["F", "8j", 0.2112, 0.315, 0.2147]], "relaxed_in": "r²SCAN+rVV10", "starting_structure": "a calculated one, made by putting other elements into a structure from the Materials Project or the Crystallography Open Database and relaxing it with the learned potential PET-OMat"}, "ground_state": {"method": "r²SCAN+rVV10", "program": "dft", "energy_above_hull_meV_per_atom": 57, "band_gap_eV": 1.47, "band_gap_with_spin_orbit_eV": 1.42, "magnetic_order": "none"}, "run_times": {"this_property": ["HSE06 single point with band energies, 2 runs (8 atoms): 8 s (36 k-points, bands at 2 k-points) and 33 s (135 k-points, bands at 8 k-points) on 16 vCPUs (Intel Xeon).", "HSE06+SOC single point with band energies (8 atoms, 36 k-points, bands at 2 k-points): 73 s on 16 vCPUs (Intel Xeon).", "Together these used 30 vCPU-minutes."]}}